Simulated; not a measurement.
{"formula": "Sr2Pd3PtSn4", "space_group": "P-4m2", "property": "Mössbauer parameters", "of": {"nucleus": "119Sn"}, "method": {"name": "r²SCAN", "program": "dft", "known_error": "In our tests its isomer shifts missed 27 measured ones by 0.12 mm/s on average, and its splittings were typically a quarter off, and too large for tin(II)."}, "notes": ["The parameters are for atoms at rest. Velocities are for the γ ray of 23.87 keV. The splitting has the sign of eQVzz, for the excited level's tabulated quadrupole moment Q of −132 mb (Stone, IAEA, INDC(NDS)-0833, 2021). A site's number counts its element's sites in the structure's order.", "The isomer shift is against CaSnO₃ or SnO₂, from the density at the nucleus by a straight line that is fitted to the measured shifts of 27 sites. How well it ranks similar crystals hasn't been tested.", "Spin–orbit coupling is left out, which can move the gradients at and beside Pt and Sn. In our tests it moved some heavy elements' by next to nothing, and Bi's in Bi₂Se₃ by over half."], "structure": {"cell": {"a": 4.619, "c": 10.887}, "sites": [["Sr", "2g", 0, 0.5, 0.2445], ["Pd", "1a", 0, 0, 0], ["Pd", "2g", 0, 0.5, 0.6318], ["Pt", "1b", 0.5, 0.5, 0], ["Sn", "1c", 0.5, 0.5, 0.5], ["Sn", "1d", 0, 0, 0.5], ["Sn", "2g", 0, 0.5, 0.8773]], "relaxed_in": "r²SCAN", "starting_structure": "a calculated one from the Alexandria database"}, "values": {"sites": {"Sn1": {"isomer_shift_mm_per_s": 1.87, "quadrupole_splitting_mm_per_s": 1.16, "Vzz_1e21_V_per_m2": -14.0, "asymmetry": 0, "Vzz_axis": "along c"}, "Sn2": {"isomer_shift_mm_per_s": 1.87, "quadrupole_splitting_mm_per_s": 1.16, "Vzz_1e21_V_per_m2": -14.0, "asymmetry": 0, "Vzz_axis": "along c"}, "Sn3": {"isomer_shift_mm_per_s": 1.78, "quadrupole_splitting_mm_per_s": -0.18, "Vzz_1e21_V_per_m2": 2.23, "asymmetry": 0.11, "Vzz_axis": "at right angles to c"}}, "mean_isomer_shift_mm_per_s": 1.83}, "ground_state": {"method": "r²SCAN", "program": "dft", "energy_above_hull_meV_per_atom": 11, "magnetic_order": "none"}, "notes_on_the_results": {"notes": ["At Sn3, a coarser mesh of k-points changes the quadrupole splitting by 0.02 mm/s.", "By Löwdin's projections, Sn1's valence shell holds 1.37 s and 2.72 p electrons, of which the p orbital along the axis of Vzz holds 1.06 electrons, and the two across it 0.83 each on average; Sn2's valence shell holds 1.37 s and 2.73 p electrons, of which the p orbital along the axis of Vzz holds 1.06 electrons, and the two across it 0.83 each on average; Sn3's valence shell holds 1.37 s and 2.81 p electrons, of which the p orbital along the axis of Vzz holds 0.93 electrons, and the two across it 0.94 each on average. These counts move charge from anions to cations, so they compare only between sites with like neighbours, and to about 0.03 electron. In our tests such counts followed large changes of a gradient, but not always those of about 10%. In a few test crystals an s electron was worth about +3.6 mm/s of shift, and a p electron −0.4."]}, "run_times": {"this_property": ["r²SCAN single point with electric field gradients (10 atoms, 1,620 k-points): 29 s on 16 vCPUs (AMD EPYC).", "r²SCAN single point with electric field gradients (10 atoms, 784 k-points): 48 s on 4 vCPUs (AMD EPYC).", "r²SCAN single point (10 atoms, 384 k-points): 47 s on 4 vCPUs (AMD EPYC).", "Together these used 14 vCPU-minutes."]}}